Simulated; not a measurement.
{"formula": "NiSO3·6H2O", "space_group": "R3", "property": "magnetic ordering temperature, exchange couplings and magnons", "method": {"name": "r²SCAN+U+rVV10 (U = 2.4 eV on Ni) fit to collinear orders' energies, with a classical Monte Carlo", "program": "The DFT code and UppASD 6.0.2", "known_error": "On oxides and fluorides with a U it was mostly too low, and came within a quarter of the measured ordering temperature for 7 of 9 in our first test but only 1 of 11 in a second, where it gave 0.1 to 2 times the measured one, and it was far too high for a ferromagnetic iodide."}, "notes": ["These values belong to the calculated collinear order, which may well not be the real one, and another order would have others.", "The couplings are from the energies of collinear orders, with the relaxed crystal held. 6 runs were made, in cells of up to 46 atoms. The k-meshes have 27 to 32 points.", "They are fitted to E = −Σ J e·e over pairs of unit vectors, so a positive J favours parallel spins. There are 3 couplings, out to 9.1 Å, which take in those of longer bonds. The fit has no separate term for one bond within that reach, at 8.67 Å, so its coupling is either missing or taken in by others. They have as many terms as there are energies, so nothing tests the fit.", "The Curie–Weiss temperature is much rougher than an ordering temperature, and can have the wrong sign where couplings compete.", "A coupling's neighbours are the number of such pairs that an atom of its first site has, on average.", "With the same couplings, quantum spins S would have mean-field and Curie–Weiss temperatures (S + 1)/S times as large as these classical ones.", "With a U the couplings and magnons may still be too strong. Classical spins order too low, which can hide that in the temperature.", "The remaining notes are on the crystal's structure and ground state.", "In our tests on oxides of divalent Mn or Ni, the gap in r²SCAN with a U was mostly too narrow, by up to 1.8 eV.", "r²SCAN+U+rVV10 can choose the wrong magnetic order, or give one to a crystal that really has none."], "caution": "The crystal's structure or ground state is in some doubt; see the notes after the results.", "values": {"curie_temperature_K": 0.29, "mean_field_temperature_K": 0.42, "curie_weiss_temperature_K": 0.42, "model_keeps_the_order": true, "magnon_bandwidth_meV": 0.22, "spin_wave_stiffness_meV_Å2": 0.57, "exchange_stiffness_pJ_per_m": 0.0, "mean_spins_with_what_they_induce_μB": {"Ni": 2.0}, "chief_couplings": [{"pair": "Ni–Ni", "distance_Å": 5.85, "neighbours": 6, "J_meV": 0.02}, {"pair": "Ni–Ni", "distance_Å": 7.85, "neighbours": 6, "J_meV": 0.0}, {"pair": "Ni–Ni", "distance_Å": 9.06, "neighbours": 2, "J_meV": 0.0}]}, "structure": {"cell": {"a": 8.67, "c": 9.063}, "sites": [["Ni", "3a", 0, 0, 0.0043], ["H", "9b", 0.0152, 0.5972, 0.7837], ["H", "9b", 0.0262, 0.8435, 0.2471], ["H", "9b", 0.0399, 0.4832, 0.5073], ["H", "9b", 0.134, 0.3665, 0.5042], ["S", "3a", 0, 0, 0.4996], ["O", "9b", 0.0008, 0.2023, 0.8882], ["O", "9b", 0.0525, 0.8715, 0.4276], ["O", "9b", 0.1431, 0.6701, 0.8088]], "relaxed_in": "r²SCAN+U+rVV10 (U = 2.4 eV on Ni)", "starting_structure": "a calculated one from the Open Quantum Materials Database"}, "ground_state": {"method": "r²SCAN+U+rVV10", "program": "dft", "energy_above_hull_meV_per_atom": 28, "magnetic_order": "ferromagnetic", "kind_of_order_is_decided_in_this_method": false}, "notes_on_the_results": {"notes": ["All of one atom's couplings add up to: Ni +0.11 meV.", "In the model this order is stable against every small turn, so no spiral, canting or other order lies lower.", "The magnons are from linear spin-wave theory without anisotropy. Their stiffness is the geometric mean of three principal values that run from 0.39 to 0.69 meV Å².", "The remaining notes are on the crystal's structure and ground state.", "The magnetic order is undecided, since the lowest states are too close to rank with confidence."]}, "run_times": {"this_property": ["r²SCAN+U+rVV10 single point, 6 runs (46 atoms, spin-polarised): from 6 s (3×3×3 k-mesh) to 18 s (32 k-points) on 16 vCPUs, summing to 77 s.", "UppASD, classical Heisenberg Monte Carlo temperature scan with the model's ground state and spin waves (1 spin and 7 couplings per cell, supercells of some thousands of spins): 28 s on 16 vCPUs (AMD EPYC).", "Together these used 28 vCPU-minutes."]}}